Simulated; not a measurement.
{"formula": "Cr2(NH3)6(NH2)3I3", "space_group": "P6_3/mmc", "property": "orbital make-up of the electronic states", "method": {"name": "r²SCAN+rVV10, with Löwdin's projections of the states", "program": "our DFT code", "known_error": "In our tests on 61 crystals, our DFT code and VASP agreed within 0.05 eV on a centre and 1 point on a share nine times in ten, but another choice of orbitals often changes a share by 10 to 60% of itself, and typically moves a centre by 0.1 eV, or by 0.3 for an early metal's d and 0.7 for a metal's p."}, "notes": ["Our DFT code projects the states on free atoms' orbitals, made orthogonal by Löwdin's method, and our own script averages over energy, so counts and shares are approximate.", "A shell's centre is the mean energy of the middle 80% of its filled states, over all its element's atoms, and its marks are the means around their 10% and 90% points. Its count includes its share of the bonds, so a formally empty shell has one too.", "What a shell has below the lowest energy that is counted, as in the 2s bands of N, O and F, is left out, so its count can be short.", "Energies are from the valence-band top, and states are counted down to −12 eV. A shell may have gaps between its marks, so its centre is a mean and needn't be a level. Weight in a distant band can pull a mark far out, and the centre too.", "The shares of the highest filled and the lowest empty state are means over any states that are degenerate with them. Those within 0.3 eV can differ, since a flatter band nearby can outweigh that state.", "The rest of the states lies in shells that aren't named, such as most elements' outer s, or in no orbital, as between the atoms. At the lowest empty state it is so large that the named shells are a poor description. Most metals' empty p shells aren't projected on, so their neighbours' counts and shares take in part of that weight.", "These states are calculated without spin–orbit coupling, which would split I 5p.", "The remaining notes are on the crystal's structure and ground state.", "Without a U, the gap in r²SCAN+rVV10 of a compound with moments on an open d shell can be several times too narrow.", "r²SCAN+rVV10 can choose the wrong magnetic order, or give one to a crystal that really has none."], "structure": {"cell": {"a": 7.588, "c": 17.328}, "sites": [["Cr", "4f", "1/3", "2/3", 0.1743], ["N", "6h", 0.4501, 0.9002, 0.25], ["N", "12k", 0.2042, 0.4084, 0.1015], ["H", "12j", 0.0083, 0.3959, 0.25], ["H", "12k", 0.2227, 0.4454, 0.0442], ["H", "24l", 0.0521, 0.3214, 0.1119], ["I", "2b", 0, 0, 0.25], ["I", "4f", "1/3", "2/3", 0.5932]], "relaxed_in": "r²SCAN+rVV10", "starting_structure": "a calculated one from the Materials Project"}, "values": {"filled_shells": {"Cr 3d": {"electrons_per_atom": 4.3, "centre_eV": -1.47, "lower_mark_eV": -4.8, "upper_mark_eV": -0.1}, "N 2p": {"electrons_per_atom": 4.3, "centre_eV": -5.54, "lower_mark_eV": -7.9, "upper_mark_eV": -2.0}, "H 1s": {"electrons_per_atom": 0.5, "centre_eV": -7.2, "lower_mark_eV": -8.0, "upper_mark_eV": -4.2}, "I 5p": {"electrons_per_atom": 5.7, "centre_eV": -0.94, "lower_mark_eV": -1.3, "upper_mark_eV": -0.6}}, "shares_within_0.3_eV_of_the_valence_band_top_percent": {"Cr 3d": 63, "N 2p": 26, "I 5p": 6, "H 1s": 2, "the rest": 3}, "shares_within_0.3_eV_of_the_conduction_band_bottom_percent": {"Cr 3d": 79, "H 1s": 6, "N 2p": 6, "the rest": 8}, "shares_of_the_highest_filled_state_percent": {"Cr 3d": 60, "N 2p": 28, "I 5p": 8, "H 1s": 2, "the rest": 3}, "shares_of_the_lowest_empty_state_percent": {"H 1s": 46, "N 2p": 2, "I 5p": 1, "the rest": 52}}, "ground_state": {"method": "r²SCAN+rVV10", "program": "our DFT code", "energy_above_hull_meV_per_atom": 0, "magnetic_order": "antiferromagnetic"}, "run_times": {"this_property": ["Our DFT code, r²SCAN+rVV10 single point with density of states (76 atoms, 48 k-points, 324-point k-mesh for the density of states, spin-polarised): 6.2 min on 16 vCPUs (Intel Xeon)."]}}